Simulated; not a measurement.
{"material": "amorphous Ta₆₃La₃₇ oxide", "family": "optical oxide films and glasses", "design": {"base": "Ta", "second": "La", "second_percent": 37, "third": null, "third_percent": 0, "fourth": null, "fourth_percent": 0}, "nominal_atomic_percent": {"La": 11.82, "O": 68.05, "Ta": 20.13}, "method": "One cell of this glass, which learned potentials quenched from the melt and DFT then relaxed. One cell's values scatter about the glass's. Springs kept the hot anions from pairing. So fast a quench leaves more disorder than a real glass has, and the composition may really crystallise or unmix. VASP then calculated the cells in r²SCAN+rVV10 at one k-point, without spin. A cell counts as relaxed if no force is over 0.15 eV/Å. A learned potential proposes how the ions follow a strain or a field, and directions in which it slides are pinned. That can leave one cell's modulus a fifth too high. The moduli are Voigt's averages, an upper bound. Neighbours are counted within 1.32 times the cation's usual distance to its three nearest anions, and their means are over the cations. The mean bond length averages each kind of bond's median. The formation energy is from the elements' crystals and molecules, whose runs had their own cutoff and k-meshes, with no correction. The electrons' responses are plain r²SCAN's. The spectrum is of independent electrons on a finer mesh, with the empty bands raised by HSE06's shift. Tauc's line is fitted where α is 30,000 to 200,000 per cm, and no gap is given where it ends well below the cells' lowest transitions. The index is at 633 nm, from ε∞ in a finite field, with that spectrum's dispersion.", "check_against_measurements": {"summary": "Against measurements on dense films and bulk glasses of oxides and oxynitrides, this method's mean error, and its root-mean-square error in a change, were: density 1% low and 5% (45 cases); Young's modulus 18% low and 21% (29 cases); index 1% high and 3% (34 cases); dielectric constant κ 3% low and 37% (76 cases); Tauc gap 13% low and 23% (31 cases, and 1 with no value). Over amorphous materials of all sorts, they were 1% high and 2% for 50 bond lengths, and 1% high and 13% for 53 coordination numbers. No formation energy or thermal conductivity was compared.", "properties": {"density": {"bar": "met", "least_change_taken_as_resolved": "12%"}, "Young's modulus": {"bar": "missed, with an error in a change of 21% (23% among films), against a bar of 11% and 64% for predicting no change", "least_change_taken_as_resolved": "26%"}, "refractive index": {"bar": "missed, with an error in a change of 4.1% among films, against a bar of 3.5% and 19% for predicting no change", "least_change_taken_as_resolved": "7%"}, "dielectric constant κ": {"bar": "missed, with an error in a change of 37% (45% among films), against a bar of 15% and 90% for predicting no change", "least_change_taken_as_resolved": "57%"}, "Tauc gap": {"bar": "missed, with an error in a change of 23%, against a bar of 9% and 39% for predicting no change", "least_change_taken_as_resolved": "26%"}, "mean bond length": {"bar": "missed, with an error in a change of 2.7% among films, against a bar of 2% and 22% for predicting no change", "least_change_taken_as_resolved": "4%"}, "mean coordination number": {"bar": "missed, with an error in a change of 13% (15% among films), against a bar of 10% and 69% for predicting no change", "least_change_taken_as_resolved": "17%"}}}, "known_limit": "In the comparison with measurements, five of nine films with much La or Zr had a calculated κ of 1.6 to 1.8 times the measured one, though two of LaLuO₃ had a third too little. So a rise in κ that comes from adding either may not be real.", "atoms_in_the_cell": {"La": 12, "O": 68, "Ta": 20}, "density_g_per_cm3": 7.423, "youngs_modulus_gpa": 81.842, "mean_coordination": 6.438, "mean_bond_length_angstrom": 2.194, "formation_energy_ev_per_atom": -3.342, "static_dielectric_constant": 22.222, "refractive_index": 2.099, "tauc_gap_ev": 4.974, "bulk_modulus_gpa": 75.468, "shear_modulus_gpa": 31.018, "electronic_dielectric_constant": 4.249, "hse06_gap_between_levels_at_gamma_ev": 4.873, "failures": [], "structure_from_the_learned_potential": {"cubic_cell_side_angstrom": 11.417, "positions_angstrom": {"La": [[3.11, 7.427, 0.312], [2.728, 10.975, 10.059], [8.678, 1.284, 10.137], [5.972, 3.832, 0.399], [6.463, 8.083, 0.758], [10.116, 4.226, 0.919], [4.812, 9.553, 6.781], [2.12, 3.46, 9.554], [2.01, 6.231, 6.873], [8.718, 11.096, 5.862], [7.708, 3.114, 7.042], [10.536, 9.448, 1.995]], "O": [[6.258, 3.219, 4.971], [8.437, 8.134, 2.21], [5.205, 2.582, 7.41], [4.968, 10.888, 8.752], [6.325, 2.009, 10.325], [11.223, 11.045, 6.538], [3.254, 9.705, 4.809], [0.721, 3.041, 0.304], [2.768, 5.901, 2.299], [1.304, 1.928, 6.973], [8.508, 2.533, 0.728], [6.994, 1.492, 2.706], [8.843, 6.72, 8.044], [9.0, 4.824, 3.281], [3.49, 5.259, 8.761], [0.457, 7.312, 1.254], [9.918, 1.925, 7.974], [9.653, 0.11, 0.95], [0.062, 6.999, 8.526], [8.917, 4.351, 8.845], [7.315, 1.047, 8.088], [2.212, 9.282, 2.069], [3.475, 3.344, 0.341], [2.818, 3.955, 6.204], [6.971, 9.313, 5.755], [9.144, 11.123, 3.487], [0.092, 4.741, 2.779], [10.197, 2.422, 2.805], [0.338, 3.388, 5.028], [3.825, 7.509, 7.403], [3.678, 1.672, 9.499], [6.649, 6.301, 2.931], [10.352, 8.706, 10.951], [6.378, 0.445, 5.383], [5.089, 3.985, 2.564], [3.995, 2.166, 4.952], [0.457, 4.463, 8.121], [1.105, 8.567, 6.46], [11.014, 6.322, 6.169], [5.716, 5.083, 7.066], [2.401, 0.683, 0.781], [2.116, 2.726, 3.168], [6.303, 7.66, 7.694], [5.063, 6.11, 0.918], [8.444, 9.421, 7.946], [4.597, 0.05, 3.194], [1.452, 6.909, 4.5], [4.38, 5.494, 4.745], [1.629, 8.645, 10.34], [6.391, 5.355, 9.627], [4.59, 7.929, 2.994], [8.058, 6.737, 5.244], [7.84, 10.469, 10.675], [1.53, 5.905, 10.716], [2.563, 10.669, 7.304], [8.987, 2.133, 5.106], [4.683, 9.582, 0.988], [10.151, 10.969, 9.235], [4.804, 7.58, 10.076], [1.015, 1.012, 9.525], [9.571, 8.775, 5.777], [9.502, 4.411, 6.183], [1.679, 0.599, 4.762], [10.145, 5.926, 10.53], [10.462, 7.207, 3.507], [7.949, 5.306, 0.319], [0.313, 9.574, 4.186], [7.918, 7.779, 10.268]], "Ta": [[7.874, 7.99, 6.748], [4.717, 5.761, 2.87], [3.848, 9.652, 2.742], [4.767, 3.977, 5.914], [4.954, 6.434, 8.604], [2.185, 2.421, 1.293], [1.667, 10.334, 5.715], [10.012, 3.541, 4.465], [8.403, 6.643, 3.438], [10.326, 5.384, 7.724], [0.284, 7.255, 10.358], [0.023, 0.907, 7.93], [5.629, 1.392, 4.067], [11.183, 8.034, 5.199], [2.016, 2.408, 5.137], [9.06, 9.505, 9.758], [8.208, 5.916, 9.957], [0.971, 6.323, 2.79], [8.881, 1.153, 2.277], [5.432, 1.305, 8.804]]}}, "structure_relaxed_by_dft": {"cubic_cell_side_angstrom": 11.255, "positions_angstrom": {"La": [[3.449, 6.706, 0.171], [3.036, 10.224, 9.361], [8.842, 1.119, 10.182], [6.162, 3.174, 0.698], [6.182, 9.016, 0.503], [10.256, 4.292, 0.844], [4.801, 9.535, 6.022], [2.269, 2.972, 9.257], [2.031, 6.07, 6.623], [8.51, 10.987, 5.792], [7.881, 3.121, 6.791], [9.938, 9.292, 2.02]], "O": [[6.206, 3.248, 5.055], [7.811, 7.927, 2.131], [5.469, 2.73, 7.594], [5.197, 10.551, 8.19], [6.427, 1.503, 10.286], [11.021, 10.982, 6.301], [2.981, 9.758, 4.216], [0.754, 2.715, 0.242], [2.876, 5.792, 2.365], [1.273, 1.839, 6.952], [8.558, 2.522, 0.834], [7.019, 1.589, 2.675], [8.858, 7.202, 8.214], [8.772, 4.823, 3.146], [3.36, 5.576, 9.125], [10.928, 7.241, 1.296], [10.03, 2.009, 8.264], [9.646, 0.218, 1.093], [0.417, 6.873, 8.607], [8.606, 4.598, 8.505], [7.51, 1.059, 7.84], [2.049, 8.354, 1.925], [3.494, 2.549, 0.415], [2.867, 3.69, 6.779], [7.018, 9.069, 5.267], [8.932, 10.98, 3.485], [0.044, 4.982, 2.839], [10.477, 2.544, 2.718], [0.66, 3.801, 5.048], [3.578, 7.678, 7.293], [3.844, 1.316, 9.155], [6.103, 6.023, 3.413], [10.294, 8.675, 10.575], [6.147, 0.407, 5.261], [4.977, 3.218, 2.778], [3.925, 2.085, 5.085], [0.475, 4.342, 8.15], [1.143, 8.589, 6.251], [10.913, 6.4, 6.321], [5.242, 5.353, 6.989], [2.032, 0.14, 1.664], [2.202, 2.814, 3.13], [6.096, 7.758, 7.4], [5.05, 5.229, 1.07], [7.881, 9.572, 7.758], [4.532, 0.211, 2.897], [1.24, 6.877, 4.285], [3.799, 4.968, 4.744], [1.872, 8.272, 10.341], [6.193, 5.566, 9.413], [4.741, 8.584, 2.263], [7.87, 6.436, 5.353], [7.851, 10.26, 10.5], [1.272, 5.816, 0.252], [2.711, 10.605, 6.797], [9.056, 2.261, 4.699], [3.989, 10.076, 0.332], [10.023, 10.628, 8.86], [4.844, 7.901, 9.946], [1.248, 0.586, 9.353], [9.493, 8.761, 6.017], [9.625, 4.428, 6.043], [1.369, 0.825, 4.567], [10.068, 5.775, 10.112], [9.783, 7.32, 3.691], [7.899, 4.989, 0.262], [0.158, 9.473, 4.001], [7.734, 7.733, 10.411]], "Ta": [[7.753, 7.901, 6.569], [4.564, 5.042, 2.952], [3.302, 9.814, 2.152], [4.71, 3.82, 6.119], [4.778, 6.678, 8.451], [2.061, 2.015, 1.444], [1.531, 10.31, 5.362], [10.148, 3.826, 4.298], [7.978, 6.535, 3.428], [10.334, 5.486, 7.952], [0.32, 7.247, 10.486], [0.036, 0.709, 7.914], [5.47, 1.468, 3.888], [10.948, 7.952, 5.146], [1.996, 2.458, 5.198], [8.829, 9.146, 9.339], [7.954, 5.899, 9.913], [1.09, 6.528, 2.452], [8.978, 1.353, 2.467], [5.673, 1.083, 8.598]]}}, "run_times": ["melt and quench on the learned potential PET-MAD-S 1.6 (with VASP's single points, to correct its pressure), 6 runs (100 to 101 atoms): 6,439 to 9,355 s each on 4 vCPUs (AMD EPYC).", "r²SCAN+rVV10 relaxation in VASP, 6 runs (100 to 101 atoms): 760 to 5,413 s each on 16 vCPUs (AMD EPYC, Intel Xeon).", "r²SCAN response to a field in VASP, 4 runs (100 atoms): 2,301 to 4,001 s each on 16 vCPUs (AMD EPYC).", "r²SCAN+rVV10 force constants in VASP, 4 runs (100 atoms): 1,024 to 2,137 s each on 16 vCPUs (AMD EPYC).", "r²SCAN+rVV10 elastic constants in VASP, 6 runs (100 to 101 atoms): 1,182 to 2,863 s each on 16 vCPUs (AMD EPYC, Intel Xeon).", "HSE06 levels in VASP, 4 runs (100 atoms): 343 to 599 s each on 16 vCPUs (AMD EPYC, Intel Xeon).", "r²SCAN optical spectrum in VASP, 4 runs (100 atoms): 836 to 1,903 s each on 16 vCPUs (AMD EPYC, Intel Xeon)."]}